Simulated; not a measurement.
{"formula": "Ba2P2O7", "space_group": "Pnma", "property": "surface energy and band edges", "of": {"face": "(0 0 1)", "termination": "Ba, with 2 O at 0.11 Å beneath it as cut"}, "method": {"name": "r²SCAN on a slab, with HSE06 for the band edges that are marked so", "program": "dft", "known_error": "In our tests on ten faces, ionisation energies were on average 0.4 eV off in HSE06 and 0.8 in r²SCAN, and up to 1.1 and 1.7 too low (MgO), and seven faces' affinities 0.3 and 0.4 eV off on average, and up to 0.9 and 1.2; the surface energy is untested."}, "notes": ["The cut parts a slightly buckled plane of atoms, and a face that ends in the whole plane can have very different values.", "The cut breaks 26.7 Ba–O (2.82 to 3.08 Å) bonds per nm², for the two new faces together.", "The slab is bare and stoichiometric. A learned potential (PET-OMat) chose its cut and starting positions, from which r²SCAN relaxed it, with its middle held. A reconstruction may have been missed.", "The remaining notes are on the crystal's structure and ground state.", "The gap in r²SCAN is typically 20 to 30% too narrow, by our tests."], "caution": "Some of these results are doubtful; see the notes after them.", "structure": {"cell": {"a": 9.314, "b": 5.622, "c": 13.87}, "sites": [["Ba", "4c", 0.1389, 0.25, 0.0826], ["Ba", "4c", 0.1582, 0.25, 0.7545], ["P", "4c", 0.0472, 0.25, 0.3147], ["P", "4c", 0.2814, 0.25, 0.4569], ["O", "4c", 0.1173, 0.25, 0.4213], ["O", "4c", 0.2736, 0.25, 0.5666], ["O", "4c", 0.3865, 0.25, 0.1687], ["O", "8d", 0.0963, 0.0258, 0.2623], ["O", "8d", 0.1443, 0.5266, 0.919]], "relaxed_in": "r²SCAN", "starting_structure": "a measured one from the Crystallography Open Database", "slab": {"atoms": 176, "thickness_A": 27.7, "surface_cell": {"a": 5.62, "b": 18.63, "gamma": 90.0}}}, "values": {"surface_energy_J_per_m2": 0.81, "ionisation_energy_eV": 5.71, "electron_affinity_eV": -0.19, "ionisation_energy_hse06_eV": 6.52, "electron_affinity_hse06_eV": -0.45, "tensile_surface_stress_averaged_over_directions_N_per_m": 0.5, "outer_atoms_move_out_from_slab_middle_A": {"Ba": -0.63}}, "ground_state": {"method": "r²SCAN", "program": "dft", "energy_above_hull_meV_per_atom": 0, "magnetic_order": "none"}, "notes_on_the_results": {"notes": ["Relaxing moves O atoms by up to 1.9 Å, so the values are of a face that has rearranged, and may no longer end as it was cut.", "The slab's lowest empty level lies 0.8 eV below the crystal's conduction band. It isn't counted as a state of the face, since it is bound by under 0.7 eV, if at all, and so probably spreads into the vacuum.", "The remaining notes are on the crystal's structure and ground state.", "Learned potentials relaxed some other structures of this formula and put them higher, and DFT didn't calculate them, so one may still be lower."]}, "run_times": {"this_property": ["The learned potential PET-OMat, first guess at the structure, which DFT may not use (44 atoms): 16 s on 4 vCPUs (AMD EPYC).", "The learned potential PET-OMat, screening and relaxations of candidate slabs, 4 runs: from 4.5 min (at most 128 atoms, 1 face) to 15 min (at most 200 atoms, 7 faces) on 16 vCPUs (AMD EPYC), summing to 38 min.", "r²SCAN relaxation in a fixed cell, 6 runs (cell with vacuum): from 48 s (88 atoms, 3 k-points, 8 steps) to 2.3 min (176 atoms, 3 k-points, 8 steps) on 16 vCPUs (AMD EPYC), summing to 8.0 min.", "r²SCAN single point, 12 runs: from 15 s (44 atoms, 30 k-points) to 2.2 min (176 atoms, 8 k-points, cell with vacuum) on 16 vCPUs (AMD EPYC), summing to 8.5 min.", "r²SCAN single point with band energies, 3 runs (cell with vacuum): from 2.7 min (132 atoms, 6 k-points, bands at 12 k-points) to 4.5 min (176 atoms, 8 k-points, bands at 14 k-points) on 16 vCPUs (AMD EPYC), summing to 11 min.", "r²SCAN single point with band energies, 2 runs (44 atoms, bands at 1 k-point): 19 s (8 k-points) and 27 s (18 k-points) on 4 vCPUs (AMD EPYC).", "HSE06 single point (44 atoms, 8 k-points): 15 s on 32 vCPUs (AMD EPYC).", "HSE06 single point, 3 runs (88 atoms, cell with vacuum): from 98 s to 3.0 min (both of those: 3 k-points) on 16 vCPUs (AMD EPYC), summing to 6.5 min.", "Together these used 19 vCPU-hours.", "These runs were for 3 cuts of its faces together."]}}